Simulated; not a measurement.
{"formula": "MoRuP", "space_group": "P-62m", "property": "a calculation that gave no result", "of": {"calculation": "magnetocrystalline anisotropy", "settings": {"functional": "r2SCAN", "self-consistent": false}}, "method": {"name": "magnetocrystalline anisotropy, for the crystal as relaxed in r²SCAN", "program": "dft"}, "caution": "The crystal's structure or ground state is in some doubt; see the notes after the results.", "structure": {"cell": {"a": 6.055, "c": 3.839}, "sites": [["Mo", "3f", 0.4054, 0, 0], ["Ru", "3g", 0.7383, 0, 0.5], ["P", "1a", 0, 0, 0], ["P", "2d", "1/3", "2/3", 0.5]], "relaxed_in": "r²SCAN", "starting_structure": "a calculated one from the Materials Project"}, "ground_state": {"method": "r²SCAN", "program": "dft", "energy_above_hull_meV_per_atom": 43, "magnetic_order": "ferrimagnetic", "kind_of_order_is_decided_in_this_method": false}, "notes_on_the_results": {"notes": ["The anisotropy is not settled, since the spins' response to spin–orbit coupling could not be solved.", "The remaining notes are on the crystal's structure and ground state.", "The crystal lies 43 meV per atom above another structure of this formula, a measured one (COD 1532784) in space group Pnma.", "The magnetic order is undecided, since the lowest states are too close to rank with confidence. DFT often gives a metal weak moments that the real one lacks, so this one's may not be real."]}, "run_times": {"this_calculation": ["r²SCAN single point with force-theorem magnetic anisotropy, stopped by an error (9 atoms, 324 k-points, spin-polarised): 53 s on 16 vCPUs (AMD EPYC)."]}}